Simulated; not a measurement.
{"formula": "SrCu11", "space_group": "I4_1/amd", "property": "plasma frequency and Fermi velocity", "method": {"name": "r²SCAN", "program": "The DFT code and BoltzTraP2 26.3.1", "known_error": "In our tests on 28 metals, its plasma frequencies missed the measured ones by 13% in the median and were mostly too high, most of all in the magnets Fe and FeSn, at 1.7 and 2.6 times the measured."}, "notes": ["BoltzTraP2 interpolated the bands from 3272 irreducible k-points. The sums over the Fermi surface are at 300 K, without spin–orbit coupling. The plasma frequency is Drude's, unscreened. All electrons are taken to have one mean free path λ, which isn't calculated. Correlations that make electrons heavier are left out."], "values": {"plasma_frequency_eV": 5.11, "rms_fermi_velocity_1e5_m_per_s": 6.55, "resistivity_times_mean_free_path_1e-16_ohm_m2": 13.1, "lowest_plasma_frequency_eV": 4.75, "highest_plasma_frequency_eV": 5.76, "resistivity_times_mean_free_path_along_best_axis_1e-16_ohm_m2": 10.5, "resistivity_times_mean_free_path_along_worst_axis_1e-16_ohm_m2": 14.8}, "structure": {"origin_choice": 2, "cell": {"a": 10.04, "c": 6.505}, "sites": [["Sr", "4a", 0, 0.75, 0.125], ["Cu", "4b", 0, 0.25, 0.375], ["Cu", "8d", 0, 0, 0.5], ["Cu", "32i", 0.1249, 0.0433, 0.1879]], "relaxed_in": "r²SCAN", "starting_structure": "a calculated one from the Alexandria database"}, "ground_state": {"method": "r²SCAN", "program": "dft", "energy_above_hull_meV_per_atom": 22, "magnetic_order": "none"}, "notes_on_the_results": {"notes": ["The plasma frequency is 4.75 eV in the ab plane and 5.76 along c, with a root mean square of 5.11. On their own k-mesh, these sums have 0.32 states per eV and atom at the Fermi level.", "The resistivity times λ is 14.8 × 10⁻¹⁶ Ω m² in the ab plane and 10.5 along c, with a harmonic mean of 13.1."]}, "run_times": {"this_property": ["r²SCAN single point with band energies, 24 runs (24 atoms, 160 k-points): from 23 s (bands at 71 k-points) to 4.7 min (bands at 328 k-points) on 16 vCPUs, summing to 41 min.", "BoltzTraP2, band interpolation and Boltzmann transport, 5 runs (24 atoms): from 4 s (11 bands, 36 irreducible k-points) to 13 s (9 bands, 1,188 irreducible k-points) on 4 vCPUs (AMD EPYC), summing to 35 s.", "BoltzTraP2, band interpolation and Boltzmann transport (24 atoms, 11 bands, 3,272 irreducible k-points): 59 s on 32 vCPUs (AMD EPYC).", "Together these used 12 vCPU-hours."]}}